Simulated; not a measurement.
{"formula": "Mn3Sn", "space_group": "P6_3/mmc", "property": "the elastic constants, and the bulk, shear and Young's moduli", "method": {"name": "small strains, starting from the crystal as relaxed in vdW-DF3-opt2", "program": "VASP 6.6.1", "run_in": "vdW-DF3-opt2", "as_run": ["VASP strained the relaxed crystal, in vdW-DF3-opt2."], "in_general": "The cell is strained slightly along each independent direction, its atoms are relaxed, and the elastic constants are read from the stresses, in the ground state's own method and magnetic order. The moduli are Hill's means for a dense polycrystal at 0 K. They say how a perfect crystal gives at first, and nothing of when it yields or breaks. Our DFT code, VASP or ABINIT gives the forces and stresses, and our own scripts fit the constants to them. Outside our DFT code they also relax the atoms, and they correct VASP's stress for its cutoff.", "caveats": ["Real crystals have a little extra Mn on the Sn sites. This is the ideal Mn₃Sn."]}, "notes": ["VASP strained the relaxed crystal, in vdW-DF3-opt2."], "values": {"bulk_modulus_in_GPa": 128, "shear_modulus_in_GPa": 54, "Young's_modulus_in_GPa": 143}, "structure": {"cell": {"a": 5.439, "c": 4.323}, "sites": [["Mn", "6h", 0.8461, 0.6922, 0.25], ["Sn", "2c", "1/3", "2/3", 0.25]], "relaxed_in": "vdW-DF3-opt2", "starting_structure": "a measured one from the Crystallography Open Database"}, "notes_on_the_results": {"notes": ["Elastic constants in GPa (atoms relaxed under strains of about 2%, x along a and y in the plane of a and b, averaged over magnetic domains): C₁₁ = 228, C₁₂ = 94.0, C₁₃ = 64.4, C₃₃ = 249, C₄₄ = 33.6.", "A polycrystal, by Hill's mean: bulk modulus 128 GPa, shear modulus 54.4 GPa, Young's modulus 143 GPa, Poisson's ratio 0.31."]}, "run_times": {"this_calculation": ["The learned potential PET-OMat, finite-difference Hessian to precondition DFT's relaxation, 7 runs (16 atoms): 12 to 13 s each on 4 vCPUs (AMD EPYC), summing to 87 s.", "VASP, vdW-DF3-opt2 relaxation in a fixed cell for the elastic constants, 7 runs (16 atoms, 858 k-points, spin-polarised): from 43 min (2 steps) to 5.2 h (13 steps) on 32 vCPUs (AMD EPYC), summing to 25 h.", "Together these used 805 vCPU-hours."]}}